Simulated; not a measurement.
{"formula": "Cs2LiP", "space_group": "Cmcm", "property": "orbital make-up of the electronic states", "method": {"name": "r²SCAN+rVV10, with Löwdin's projections of the states", "program": "our DFT code", "known_error": "In our tests on 61 crystals, our DFT code and VASP agreed within 0.05 eV on a centre and 1 point on a share nine times in ten, but another choice of orbitals often changes a share by 10 to 60% of itself, and typically moves a centre by 0.1 eV, or by 0.3 for an early metal's d and 0.7 for a metal's p."}, "notes": ["Our DFT code projects the states on free atoms' orbitals, made orthogonal by Löwdin's method, and our own script averages over energy, so counts and shares are approximate.", "A shell's centre is the mean energy of the middle 80% of its filled states, over all its element's atoms, and its marks are the means around their 10% and 90% points. Its count includes its share of the bonds, so a formally empty shell has one too.", "Energies are from the valence-band top, and states are counted down to −17 eV. A shell may have gaps between its marks, so its centre is a mean and needn't be a level. Weight in a distant band can pull a mark far out, and the centre too.", "The shares of the highest filled and the lowest empty state are means over any states that are degenerate with them. Those within 0.3 eV can differ, since a flatter band nearby can outweigh that state.", "The empty d shell of Cs isn't projected on, so the other atoms' shares take in part of that weight.", "These states are calculated without spin–orbit coupling, which would split Cs 5p.", "The remaining notes are on the crystal's structure and ground state.", "The gap in r²SCAN+rVV10 is typically 20 to 30% too narrow, by our tests."], "caution": "Some of these results are doubtful; see the notes after them.", "values": {"filled_shells": {"Cs 5p": {"electrons_per_atom": 5.9, "centre_eV": -9.61, "lower_mark_eV": -10.3, "upper_mark_eV": -9.0}, "P 3p": {"electrons_per_atom": 4.8, "centre_eV": -0.44, "lower_mark_eV": -0.9, "upper_mark_eV": -0.1}}, "shares_within_0.3_eV_of_the_valence_band_top_percent": {"P 3p": 87, "the rest": 13}, "shares_within_0.3_eV_of_the_conduction_band_bottom_percent": {"P 3p": 7, "the rest": 93}, "shares_of_the_highest_filled_state_percent": {"P 3p": 87, "the rest": 13}, "shares_of_the_lowest_empty_state_percent": {"P 3p": 4, "the rest": 96}}, "structure": {"cell": {"a": 11.03, "b": 7.836, "c": 6.354}, "sites": [["Cs", "8g", 0.1671, 0.3578, 0.25], ["Li", "4a", 0, 0, 0], ["P", "4c", 0, 0.7726, 0.25]], "relaxed_in": "r²SCAN+rVV10", "starting_structure": "a calculated one from the Alexandria database"}, "ground_state": {"method": "r²SCAN+rVV10", "program": "our DFT code", "energy_above_hull_meV_per_atom": 0, "magnetic_order": "none"}, "notes_on_the_results": {"notes": ["The highest energy at which Cs 5p holds most of the states is −8.90 eV, and the next band begins 0.85 eV above that.", "The rest of the states lies in shells that aren't named, such as most elements' outer s, or in no orbital, as between the atoms. At the conduction-band bottom it is so large that the named shells are a poor description. Most metals' empty p shells aren't projected on, so their neighbours' counts and shares take in part of that weight."]}, "run_times": {"this_property": ["Our DFT code, r²SCAN+rVV10 single point with density of states (8 atoms, 4×4×4 k-mesh, 9×9×9 k-mesh for the density of states): 19 s on 16 vCPUs (Intel Xeon)."]}}